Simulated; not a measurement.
{"property": "adsorption energy", "adsorbate": "Hhfac", "adsorbate_name": "hexafluoroacetylacetone (enol)", "adsorbate_formula": "C5H2F6O2", "surface": "bare CoSi₂(111), ending in a Si–Co–Si trilayer", "series": ["Adsorption of the β-diketones on bare CoSi₂(111), ending in a Si–Co–Si trilayer, changing the end groups", "Adsorption of Hhfac on bare silicides and aluminides, changing the compound"], "definition": "The energy of the slab with one adsorbate, less those of the relaxed clean slab and the free adsorbate, so that a negative one means binding. It has no zero-point, thermal or spin–orbit term.", "method": "Plane-wave PAW DFT, with a dipole correction and Gaussian smearing of 0.2 eV, extrapolated to none. r²SCAN+rVV10 relaxed the slabs at a cutoff of 570 eV with a shifted 3×3 mesh. rev-vdW-DF2 and vdW-DF2 each relaxed the lowest structure and its references again, with no search of its own (so a looser form may be lower in it) and with the slab scaled to its own lattice, at 510 eV (570 for vdW-DF2). The free adsorbate is in a box, at Γ with 0.01 eV of smearing, relaxed from a conformer that the learned potential OrbMol chose. The DFT code's cutoffs are the middle of a smooth edge, and its single points have its search for lower electronic states. The slab's runs have no spin.", "slab": "The slab was cut from the bulk crystal, with 3 Si–Co–Si trilayers. The lowest is held at the bulk's places. Its cell has 54 Si and 27 Co, and one adsorbate on one side, which is 0.91 per nm².", "search": "The learned potential PET-MAD with D3 and another learned potential proposed poses from 240 starts and 48 further moves. DFT took a few steps in 10 trials, and went on to relax 4. The search was for the whole molecule, and didn't look for its reactions, whose products may lie much lower. Starts were put in contact, so a barrier may lie between the gas and a structure here.", "known_errors": "This sort of face wasn't checked against measurements. On others r²SCAN+rVV10 mostly bound small adsorbates too strongly, with mean errors of 23% for atoms, radicals and CO on bare metals, 31% for other molecules there and 41% on bare conducting compounds. Against the RPA on its own structures, on Cu, Ru, Mo and TiN, r²SCAN+rVV10 bound molecules more strongly by 0.42 eV on average (44%, in 38 cases), and atoms and radicals by 0.45 eV (12%, in 17). rev-vdW-DF2 did so by 21% and 13%. In 70 random cases, two searches that were at least as thorough as this one differed by over 0.05 eV in five (by up to 1.2 eV, or about 50%), and in a sixth only one of them found a minimum with the molecule whole. So a lower structure is missed in a few per cent or more. In 25 cases, 1.3 to 2 times the area moved the energy by 0.02 eV on average (1%), and 0.19 at most. On ten metallic faces two more held layers moved CO's and O's energies by 0.06 eV on average (2%), and by 0.13 at most.", "adsorption_energy_eV": {"r²SCAN+rVV10": -1.58, "rev-vdW-DF2": -1.2, "vdW-DF2": -0.21}, "agreement": "The 3 functionals agree on the sign. They span 1.37 eV, or 87% of r²SCAN+rVV10's value.", "in_r²SCAN+rVV10": {"geometry": {"about": "A bond here is a distance within 0.4 Å of the sum of two covalent radii, or 0.3 Å with H.", "binding": "1 of its O is bonded to 1 Si of the surface; 2 of its C are each bonded to 1 Co of the surface; 1 of its C is bonded to 1 Si of the surface.", "bonds_to_the_surface": {"adsorbate O (which had bonds to 1 C) to surface Si": {"ang": [1.71], "bond_index_ICOBI": [0.61]}, "adsorbate C (which had bonds to 2 C and 1 O) to surface Co": {"ang": [2.07], "bond_index_ICOBI": [0.34]}, "adsorbate C (which had bonds to 2 C and 1 O) to surface Si": {"ang": [1.95], "bond_index_ICOBI": [0.69]}, "adsorbate C (which had bonds to 2 C and 1 H) to surface Co": {"ang": [2.12], "bond_index_ICOBI": [0.33]}}, "height_of_its_lowest_C_over_the_outermost_Si_ang": 1.76, "its_most_changed_bonds_free_and_adsorbed_ang": {"C–O": [[1.233, 1.413], [1.307, 1.404]], "C–C": [[1.363, 1.493], [1.541, 1.524], [1.428, 1.423], [1.518, 1.52]], "O–H": [[1.011, 0.973]]}, "largest_move_in_the_slab_but_for_H_ang": {"Co": 0.46}, "shortest_distance_to_its_periodic_images_ang": 5.43}, "parts_of_the_energy_eV": {"straining_the_slab": 0.67, "straining_the_adsorbate": 3.05, "between_its_periodic_images_without_the_slab": -0.01, "joining_the_two_in_those_shapes": -5.29}, "rVV10's_term_within_the_whole_eV": -0.69, "bader_charges_e": {"net_on_the_adsorbate's_atoms": -1.8, "at_its_closest_bonds_before_and_after": {"adsorbate O (which had bonds to 1 C)": [-1.15, -1.33], "adsorbate C (which had bonds to 2 C and 1 O)": [1.0, 0.38], "surface Si": [0.41, 1.18], "adsorbate C (which had bonds to 2 C and 1 H)": [0.01, -0.19]}}, "dipole_of_the_free_adsorbate_debye": 0.79, "work_function_clean_and_covered_eV": [5.33, 5.53], "d_band_centre_of_the_clean_site_from_the_fermi_level_eV": {"Co": -1.28}, "other_relaxed_structures": [{"binding": "1 of its O is bonded to 1 Si of the surface; 1 of its C is bonded to 1 Si of the surface.", "closest_bonds": ["adsorbate O (which had bonds to 1 C) to surface Si, 1.70 Å", "adsorbate C (which had bonds to 2 C and 1 O) to surface Si, 2.00 Å"], "energy_from_the_same_zero_eV": -1.54}, {"binding": "1 of its O is bonded to 1 Si of the surface; 1 of its C is bonded to 1 Si of the surface; 1 of its O is bonded to 1 Co of the surface.", "closest_bonds": ["adsorbate O (which had bonds to 1 C) to surface Si, 1.73 Å", "adsorbate C (which had bonds to 2 C and 1 O) to surface Si, 2.00 Å"], "energy_from_the_same_zero_eV": -1.51}, {"binding": "1 of its O is bonded to 1 Si of the surface; 1 of its C is bonded to 1 Si of the surface.", "closest_bonds": ["adsorbate O (which had bonds to 1 C) to surface Si, 1.72 Å", "adsorbate C (which had bonds to 2 C and 1 O) to surface Si, 2.02 Å"], "energy_from_the_same_zero_eV": -1.45}], "structure": {"about": "In Å, from the slab's nearest atom, with z along the outward normal.", "cell_ang": [[11.259, 0.0, 0.0], [-5.629, 9.75, 0.0], [0.0, 0.0, 29.0]], "adsorbate": ["O 0.14 0.38 1.66", "C 1.54 0.58 1.65", "C 2.11 1.88 1.66", "C 1.39 3.19 1.78", "O 0.01 3.10 1.99", "C 1.98 4.09 2.85", "F 3.31 4.22 2.72", "F 1.75 3.61 4.08", "F 1.44 5.32 2.79", "C 2.16 -0.40 2.63", "F 1.72 -0.09 3.86", "F 1.82 -1.67 2.40", "F 3.51 -0.34 2.66", "H 3.14 1.93 1.99", "H -0.22 2.17 2.15"], "nearest_atoms_of_the_slab": ["Si 0.00 0.00 0.00", "Si 1.95 3.45 -0.07", "Co 2.07 1.07 -0.30", "Si 4.00 -0.04 -0.10", "Si -1.78 3.33 -0.24", "Si 1.97 -3.20 -0.15", "Co -1.78 1.15 -0.86", "Co 0.10 4.38 -1.05", "Si 0.21 2.13 -1.31", "Co 0.10 -2.09 -0.80", "Si 0.09 6.53 -0.20", "Si 1.99 -0.99 -1.46", "Si 3.83 2.21 -1.44", "Co 3.85 4.40 -0.80", "Si 5.74 3.34 -0.09", "Si 3.87 6.57 -0.12", "Co 3.86 -2.13 -0.77", "Co 5.74 1.17 -0.70"]}}, "as_the_other_functionals_relaxed_it": {"rev-vdW-DF2": {"lattice_longer_by_percent": 0.8, "bond_from_its_O_to_Si_ang": 1.73}, "vdW-DF2": {"lattice_longer_by_percent": 3.1, "binding": "1 of its O is bonded to 1 Si of the surface; 1 of its C is bonded to 1 Si of the surface; 2 of its C are each bonded to 1 Co of the surface.", "bond_from_its_O_to_Si_ang": 1.75}}, "orbital_levels_from_the_vacuum_eV": {"about": "An empty level within 1.2 eV of the vacuum is left out.", "r²SCAN+rVV10": {"free_adsorbate": {"highest_filled": -7.6, "lowest_empty": -3.84}}}, "runs_below": "They are those on the slab with its adsorbate, and any that ran out of memory. The references' had like inputs, and are left out with their warnings. The first steps were stopped after six on purpose, which the DFT code can call a failure.", "run_times": ["relaxations with a learned potential, and not DFT (96 atoms): 55 s on one shared H100.", "search for poses with the learned potential PET-MAD-S 1.6.0 and D3 (96 atoms): 1,862 s on 16 vCPUs (AMD EPYC).", "r²SCAN+rVV10 first steps from several poses in the DFT code, 3 runs (96 atoms): 1,138 to 2,054 s each on 8 vCPUs (AMD EPYC, Intel Xeon).", "r²SCAN+rVV10 relaxation, 4 runs (96 atoms): 232 to 1,603 s each on 8 vCPUs (AMD EPYC, Intel Xeon).", "r²SCAN+rVV10 single point, 4 runs (96 atoms): 325 to 1,112 s each on 8 vCPUs (AMD EPYC, Intel Xeon).", "rev-vdW-DF2 relaxation (96 atoms): 745 s on 8 vCPUs (Intel Xeon).", "rev-vdW-DF2 single point (96 atoms): 109 s on 8 vCPUs (Intel Xeon).", "vdW-DF2 relaxation (96 atoms): 993 s on 8 vCPUs (Intel Xeon).", "vdW-DF2 single point (96 atoms): 170 s on 8 vCPUs (Intel Xeon)."]}